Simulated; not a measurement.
{"material": "Fm-3m Ca(111) on P2₁/m Pt₆Si₅(001)", "family": "joints between two conductors", "design": {"substrate": "Pt6Si5", "film": "Ca", "fit": 1}, "method": "One abrupt interface between two stoichiometric slabs in vacuum, at 0 K, with the film strained to the substrate. Indices are on the axes of each space group's standard setting. Each crystal was relaxed beforehand in r²SCAN+rVV10 in VASP. The learned potential PET-MAD ranked its faces and endings, and with D3 chose the arrangement, and but for magnetic metals and some other magnets set the film's thinning and inner displacements and each slab's far face, which DFT holds as they are. r²SCAN+rVV10 in our DFT code (PAW, 480 eV, dipole correction) relaxed up to 6 Å on each side of the interface, and the same atoms of each slab alone, for up to three pairs of endings. The values are those of the pair with the highest work of separation less the cost of its two cuts, which is the potential's less what the bare slabs gain in DFT.", "check_against_measurements": {"summary": "The works were compared with published values for 30 pairs. The 6 pairs of solid elements, whose values rest on estimated surface energies, were 0.27 J/m² off (root mean square), but the 24 of a metal on a carbide, nitride or boride, mostly measured as liquid drops and then raised by 28% (the median by which the solid metals' calculated surface energies exceed their liquids' measured surface tensions), were 1.3 J/m² too high on average, and their differences hardly beat predicting none (1.15 against 1.26 J/m²). The work functions of 41 faces, nearly all of elements, were 0.31 eV off, and 0.11 eV too low on average. Works between other compounds, and the distance, are unchecked. About a fifth of the library was added after this comparison: most of its magnets, ordered alloys and semimetals, every crystal of over 24 atoms, and those with Pr, Nd or a noble gas.", "properties": {"work of separation": {"bar": "missed, with an error in a change of 1.18 J/m², against a bar of 0.45 and 1.44 for predicting no change", "least_change_taken_as_resolved": "1.45 J/m²"}, "contact potential": {"bar": "missed, with an error in a change of 0.41 eV, against a bar of 0.30 and 0.82 for predicting no change", "least_change_taken_as_resolved": "0.45 eV"}}}, "warnings": ["Nothing tests how far the two crystals would react in time, or whether this interface could be grown. Other faces, endings or oxygen contents can give very different values."], "substrate": {"formula": "Pt6Si5", "space_group": "P2_1/m", "lattice_lengths_A": [6.174, 3.518, 15.455], "face": "(001)", "cells_in_the_ending": 1, "outer_planes_before_relaxing": "Pt, PtSi at 0.4 Å, Si at 1.7 Å, PtSi at 2.6 Å", "on_the_relaxed_bare_face": "each element's outermost atom lies at a depth of 0.0 Å for Pt and 0.1 Å for Si", "bare_work_function_eV": 5.21}, "film": {"formula": "Ca", "space_group": "Fm-3m", "lattice_lengths_A": [5.555, 5.555, 5.555], "face": "(111)", "cells_in_the_ending": 1, "outer_planes_before_relaxing": "Ca, Ca at 3.2 Å", "note": "The lattice lengths are the unstrained crystal's, and the bare levels the strained film's.", "bare_work_function_eV": 2.93}, "fit": "3 cells of Ca(111) on 2 of Pt₆Si₅(001), with [11-2] along [010], in 43.4 Å² and 56 atoms; the film is strained by +4.8% and +3.4% in the plane and −1.3% along its normal", "values": {"work_of_separation_J_per_m2": 2.59, "shortest_distance_across_A": 2.77, "contact_potential_eV": -2.28}, "standard_errors": {"work_of_separation_J_per_m2": 0.07, "contact_potential_eV": 0.01, "shortest_distance_across_A": 0.02}, "definitions": {"work_of_separation_J_per_m2": "The energy to part the interface into two relaxed slabs, with the film still strained.", "shortest_distance_across_A": "The shortest distance between an atom of the substrate and one of the film.", "contact_potential_eV": "The film's work function less the substrate's, on the bare faces that join.", "standard_errors": "Rough allowances for tied endings, a field in a slab, charge in r²SCAN's bands or a semimetal's gap on the k-mesh. They aren't statistical, and leave out the method's own error."}, "search": ["the learned potential PET-MAD, with D3's dispersion, relaxed 30 placings of 3 pairs of endings, and has a work of separation of 2.67 J/m² for this one", "Pt₆Si₅ ends, before relaxing and in one cell of its face, in Pt, PtSi at 0.4 Å, Si at 1.7 Å, PtSi at 2.6 Å"], "other_endings": ["in the same DFT with Pt₆Si₅ ending in PtSi, Pt at 0.4 Å, Pt at 2.0 Å, PtSi at 2.3 Å, which ranks 0.05 J/m² behind: contact potential −2.29 eV and work of separation 2.73 J/m², with a bare work function of 5.22 eV for Pt₆Si₅ and Ca–Pt nearest across (its joined cell's furthest atom, of Ca, moved 0.73 Å)", "in the same DFT with Pt₆Si₅ ending in Si, PtSi at 0.8 Å, Pt₂ at 2.5 Å, which ranks 0.29 J/m² behind: contact potential −2.22 eV and work of separation 2.45 J/m², with a bare work function of 5.14 eV for Pt₆Si₅ and Ca–Si nearest across (its joined cell's furthest atom, of Pt, moved 1.03 Å)", "another pair of endings ties with the first, in this ranking or in the potential's alone, so its values could have come first"], "bonding": "shortest distance across 2.77 Å (Ca–Pt, the film's atom first); contacts within 1.17 times their covalent radii and 0.7 Å of both atoms' shortest: Ca–Pt 20.7 per nm² at 2.77–3.33 Å, Ca–Si 4.6 per nm² at 3.01 Å", "structure": {"cell_A": [[-7.036, 0.0, 0.0], [-3.518, -6.174, 0.0], [0.0, 0.0, 38.4]], "symbols": "Pt Si Pt Si Pt Si Pt Pt Si Si Pt Pt Si Si Pt Pt Si Pt Si Pt Si Pt Pt Si Pt Si Pt Si Pt Pt Si Si Pt Pt Si Si Pt Pt Si Pt Si Pt Si Pt Ca Ca Ca Ca Ca Ca Ca Ca Ca Ca Ca Ca", "substrate_atoms": 44, "positions_from_the_learned_potential_A": [[-4.39, -1.56, 6.54], [-4.39, -5.39, 6.67], [-6.15, -3.83, 6.71], [-6.15, -1.81, 8.08], [-4.4, -0.2, 9.01], [-6.16, -4.6, 8.92], [-6.16, -1.91, 10.52], [-4.4, -4.19, 10.59], [-4.4, -0.45, 11.44], [-6.16, -3.55, 12.3], [-6.16, -1.22, 13.26], [-4.4, -4.96, 13.31], [-4.4, -2.62, 14.27], [-6.16, -5.73, 15.13], [-6.31, -1.94, 15.98], [-4.4, -4.23, 16.01], [-4.4, -1.78, 17.43], [-6.22, -5.97, 17.63], [-4.4, -4.46, 18.39], [-4.4, -2.45, 19.71], [-6.14, -0.93, 19.85], [-5.93, -4.79, 20.25], [-7.91, -1.56, 6.54], [-7.91, -5.39, 6.67], [-2.64, -3.83, 6.71], [-2.64, -1.81, 8.08], [-0.88, -0.2, 9.01], [-2.64, -4.6, 8.92], [-2.64, -1.91, 10.52], [-7.92, -4.19, 10.59], [-0.88, -0.45, 11.44], [-2.64, -3.55, 12.3], [-2.64, -1.22, 13.26], [-7.92, -4.96, 13.31], [-7.92, -2.62, 14.27], [-9.67, -5.73, 15.13], [-2.49, -1.94, 15.98], [-7.92, -4.31, 16.1], [-7.92, -1.6, 17.77], [-9.63, -5.96, 17.64], [-7.92, -4.5, 18.69], [-7.92, -2.51, 20.0], [-2.66, -0.93, 19.85], [-2.89, -4.8, 20.27], [-4.45, -2.8, 31.86], [-5.6, -0.75, 28.79], [-3.21, -4.87, 25.67], [-0.88, -0.48, 22.27], [-0.93, -0.75, 31.86], [-5.6, -4.86, 28.79], [-6.75, -2.79, 25.61], [-7.92, -4.91, 22.23], [-7.97, -4.86, 31.86], [-2.08, -2.8, 28.79], [-3.22, -0.74, 25.61], [-4.4, -3.06, 22.41]], "relaxed_positions_A": [[-4.39, -1.56, 6.54], [-4.39, -5.39, 6.67], [-6.15, -3.83, 6.71], [-6.15, -1.81, 8.08], [-4.4, -0.2, 9.01], [-6.16, -4.6, 8.92], [-6.16, -1.91, 10.52], [-4.4, -4.19, 10.59], [-4.4, -0.45, 11.44], [-6.16, -3.55, 12.3], [-6.16, -1.22, 13.26], [-4.4, -4.96, 13.31], [-4.4, -2.62, 14.27], [-6.16, -5.73, 15.13], [-6.24, -1.94, 15.98], [-4.4, -4.26, 16.01], [-4.4, -1.64, 17.48], [-6.19, -5.94, 17.62], [-4.4, -4.4, 18.37], [-4.39, -2.4, 19.71], [-6.14, -0.88, 19.88], [-5.94, -4.75, 20.2], [-7.91, -1.56, 6.54], [-7.91, -5.39, 6.67], [-2.64, -3.83, 6.71], [-2.64, -1.81, 8.08], [-0.88, -0.2, 9.01], [-2.64, -4.6, 8.92], [-2.64, -1.91, 10.52], [-7.92, -4.19, 10.59], [-0.88, -0.45, 11.44], [-2.64, -3.55, 12.3], [-2.64, -1.22, 13.26], [-7.92, -4.96, 13.31], [-7.92, -2.62, 14.27], [-9.67, -5.73, 15.13], [-2.55, -1.94, 15.97], [-7.92, -4.29, 16.08], [-7.92, -1.59, 17.72], [-9.64, -5.94, 17.62], [-7.92, -4.47, 18.65], [-7.91, -2.46, 19.96], [-2.65, -0.88, 19.88], [-2.88, -4.75, 20.22], [-4.43, -2.8, 31.9], [-5.57, -0.74, 28.83], [-3.19, -4.87, 25.7], [-0.88, -0.44, 22.27], [-0.91, -0.74, 31.9], [-5.57, -4.86, 28.83], [-6.73, -2.78, 25.62], [-7.93, -4.9, 22.23], [-7.94, -4.86, 31.9], [-2.05, -2.8, 28.83], [-3.21, -0.74, 25.63], [-4.41, -3.04, 22.41]], "largest_force_eV_per_A": 0.021}, "run_times": ["structure search with the learned potential PET-MAD and D3 (56 atoms): 157 s on 16 vCPUs (AMD EPYC).", "r²SCAN+rVV10 relaxation of a slab in our DFT code, 2 runs (12 to 56 atoms): 35 to 862 s each on 16 vCPUs (Intel Xeon).", "r²SCAN+rVV10 single point of a slab in our DFT code, 2 runs (12 to 56 atoms): 56 to 352 s each on 16 vCPUs (Intel Xeon).", "r²SCAN+rVV10 relaxation of a slab in our DFT code, 5 runs (44 to 56 atoms): 142 to 265 s each on 16 vCPUs (Intel Xeon).", "r²SCAN+rVV10 single point of a slab in our DFT code, 5 runs (44 to 56 atoms): 50 to 295 s each on 16 vCPUs (Intel Xeon)."]}